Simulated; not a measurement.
{"formula": "Be3Mn4Ge3O12Se", "space_group": "P-43n", "property": "magnetic ground state among collinear orders", "method": {"name": "r²SCAN+U (U = 1.7 eV on Mn)", "program": "dft", "known_error": "On oxides and halides with a U in our tests, it told rightly whether a magnet has a net moment or is an antiferromagnet in 158 of 184, missed measured ordered moments by 0.3 μB on average, and gave an order to 10 of 11 that really have none. Its competing phases and elements may have used any of our builds. Put on one zero, their energies agreed within 0.13 meV per atom in nine of ten, but about one magnetic run in fifty ended in another state."}, "notes": ["The moments are spins alone, and a site's is that within a sphere whose radius is about 0.4 of its atom's shortest bond.", "In our tests on oxides, the gap in r²SCAN with a U missed measured ones by 0.5 eV on average, and was about as often too wide as too narrow."], "caution": "Some of these results are doubtful; see the notes after them.", "values": {"magnetic_order": "antiferromagnetic", "kind_of_order_is_decided_in_this_method": true, "net_moment_μB_per_formula_unit": 0.0, "site_moments_μB": {"Mn": [4.1, -4.1], "O": [0.03, -0.03]}, "list_of_orders": [{"order": "spins opposed in 2/3 of the Mn–Mn pairs at 4.19 Å, half at 4.64 Å and 2/3 at 6.30 Å", "energy_meV_per_magnetic_atom": -11.5}, {"order": "the ground state's order (spins opposed in 2/3 of the Mn–Mn pairs at 4.19 Å, 1/3 at 4.64 Å and 2/3 at 6.30 Å)", "energy_meV_per_magnetic_atom": -11.4}, {"order": "spins opposed in 2/3 of the Mn–Mn pairs at 4.19 Å, 1/3 at 4.64 Å and 1/3 at 6.30 Å", "energy_meV_per_magnetic_atom": -11.4}, {"order": "spins opposed in 2/3 of the Mn–Mn pairs at 4.19 Å, 2/3 at 4.64 Å and 2/3 at 6.30 Å", "energy_meV_per_magnetic_atom": -11.4}, {"order": "parallel spins", "energy_meV_per_magnetic_atom": 0}]}, "structure": {"cell": {"a": 8.516}, "sites": [["Be", "6c", 0.25, 0.5, 0], ["Mn", "8e", 0.1738, 0.1738, 0.1738], ["Ge", "6d", 0.25, 0, 0.5], ["O", "24i", 0.0882, 0.3533, 0.6361], ["Se", "2a", 0, 0, 0]], "relaxed_in": "r²SCAN+U (U = 1.7 eV on Mn)", "starting_structure": "a calculated one from the Materials Project"}, "ground_state": {"method": "r²SCAN+U", "program": "dft", "energy_above_hull_meV_per_atom": 0}, "notes_on_the_results": {"notes": ["By their coarse meshes of k-points, the list's energies can be several meV off.", "Spins are opposed in 2/3 of the Mn–Mn pairs at 4.19 Å and in 1/3 at 4.64 Å. The spins form (100) layers 1.3 to 3.0 Å apart, two up and two down.", "This is the lowest state found from 22 collinear starts. The list's distances and energies, per Mn, are from rougher runs with fewer k-points, on the structure relaxed from parallel spins. With the full k-points, and relaxed only where that promised a gain, this state lies 11.4 meV per Mn below parallel spins. Relaxing this order promised next to no gain, so its structure is the one to which the parallel start relaxed. The list leaves out further states, from −11.4 up."]}}